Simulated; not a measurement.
{"material": "amorphous SiO₂/largely crystalline HfO₂ with an oxide layer of 75% Sr and 25% Pr", "family": "dipole layers between amorphous silica and largely crystalline hafnia", "design": {"dopant": "Sr", "codopant": "Pr", "share": 25}, "added_cations_1e14_per_cm2": {"Pr": 1.81, "Sr": 5.44}, "method": "Learned potentials made this structure. NEP89 quenched the two films, and PET-MAD relaxed them, and then, with every mass set to 25 u, melted the middle of the stack at 5000 K, held it at 3200 K for 4.5 ps, cooled it to 1400 K in 9 ps and then to 100 K, and relaxed it. r²SCAN in our DFT code at 500 eV (PAW, Γ point, dipole correction) then relaxed it for up to 12 steps, towards 0.12 eV/Å. Atoms tagged 0 stayed where the potentials put them, and those tagged 2 moved as one body. The undoped stacks' and crystalline oxides' values were calculated beforehand in our DFT code, with the same PAW files. A threshold shift is the vacuum step of a blank, which is the same stack with a layer of HfO₂, less this stack's. The learned potential is poor for open 4f shells, so it melted La in place of Pr, and only the DFT relaxation tells the two apart. There Pr is trivalent, with its 4f electrons held in the core, so their levels are left out of the gap.", "check_against_measurements": "This method missed its check: for six elements, differences between mean shifts were 0.32 V off, where 0.25 was allowed and predicting no change gives 0.44. That supports a large change's direction, and not its size. The other quantities are unchecked. No measured shift was compared for Pr. Measured with Sr alone, in other stacks: the most negative of five caps of unknown dose (Kirsch et al., Applied Physics Letters, 2008), whose shifts were 0.25 to 0.6 V in size (Sivasubramani et al., VLSI Symposium 2007).", "limits": "There is no silicon channel, gate metal or fixed charge, and the layer was put at the interface by hand. The potentials have no explicit long-range electrostatics. PET-MAD's energies favour large dipoles more than r²SCAN's do, so it probably exaggerates differences between layers. The slab's free faces can set its gap. The melt's height is fixed by an assumed volume for each oxide, which the added thickness mostly repeats.", "note": "This is one small glass. Its step scatters from glass to glass by 0.6 to 1.2 V, depending on the layer, so only the mean of many is a prediction. A state's shares are as our DFT code divides it among the atoms, and another division would give other shares.", "caution": "Some of these results are doubtful; see the notes after them.", "zero_of_the_shifts": "The blank only adds HfO₂ to HfO₂, which should shift nothing, yet its vacuum step lies 0.26 ± 0.05 V from that of the stack with no layer, for an unknown cause. So the zero of these shifts is unsure by about that much, and those from the blank were mostly more negative than the measured ones.", "threshold_shift_of_all_cells_V": {"mean": -0.888, "standard_error": 0.077, "cells": 127, "mean_from_the_stack_with_no_layer": -0.621}, "r2SCAN": {"vacuum_step_hafnia_less_silica_eV": -0.063, "slab_gap_eV": 4.016, "highest_filled_state_shares": {"O": 0.96, "Si": 0.0, "Hf": 0.04, "Pr": 0.0, "Sr": 0.0}, "lowest_empty_state_shares": {"O": 0.68, "Si": 0.12, "Hf": 0.06, "Pr": 0.01, "Sr": 0.13}, "threshold_shift_V": -1.232, "largest_force_left_eV_per_angstrom": 0.084, "dopants": {"Pr": {"effective_coordination_number": 7.3, "oxygen_bond_angstrom": 2.516, "share_of_its_oxygens_on_Si": 0.43, "share_of_its_oxygens_on_Hf": 0.79}, "Sr": {"effective_coordination_number": 5.39, "oxygen_bond_angstrom": 2.536, "share_of_its_oxygens_on_Si": 0.73, "share_of_its_oxygens_on_Hf": 0.47}}, "Si_O_Si_bridges": 39, "oxygens_on_one_Si": 18, "O_O_bonds": 0}, "structure_from_the_learned_potentials": {"cell_angstrom": [10.5, 10.5, 29.0], "elements": "O O Si O O O O Si O O O Si O O O Si O Si Si O O O O O O O Si O Si Si O O O Si O O Si O Si O Si O O O O Si O O Si O Si O O O O Si O O Si O O Si Si O O Si Si O Si Si O O O O Hf O O O O O O O O O Hf Hf O Hf Hf O O Hf O Hf O O O Hf O Hf Hf O O O O O O Hf Hf O O O Hf Hf O O Hf O Hf O O Hf O O O Hf O O O O Hf Hf O Hf O O O Hf O O O O Hf Hf O Pr O O Sr O Sr Pr O Sr O O Sr O Sr O Sr", "tags": "10001001100001100100101100100110101011111001100111110011100001001111001122121112221222121112211211212121222122111212121122221221111222112111212111111111111111111", "positions_angstrom": [[6.512, 9.114, 9.87], [10.329, 9.98, 5.442], [3.38, 1.358, 6.145], [6.757, 5.049, 8.339], [0.513, 9.145, 10.028], [6.169, 8.656, 5.642], [4.841, 9.188, 7.824], [3.108, 7.078, 13.908], [7.718, 0.69, 14.093], [3.032, 5.545, 5.217], [8.821, 7.913, 5.518], [7.364, 7.682, 6.185], [7.902, 3.769, 6.37], [7.696, 8.309, 12.698], [3.108, 2.153, 10.427], [0.332, 0.782, 6.26], [10.494, 8.426, 7.55], [4.093, 2.073, 9.189], [10.331, 9.633, 8.64], [9.469, 2.91, 8.366], [9.195, 4.527, 10.436], [4.723, 3.605, 8.966], [5.752, 5.074, 10.881], [5.256, 0.872, 9.472], [10.488, 4.592, 6.662], [1.016, 7.548, 5.251], [8.841, 3.02, 9.861], [3.54, 8.05, 5.879], [9.413, 3.357, 6.806], [9.113, 7.96, 13.458], [6.879, 3.033, 13.169], [0.295, 0.471, 7.864], [9.316, 1.815, 10.783], [10.304, 8.426, 5.92], [2.664, 5.788, 13.164], [1.853, 0.997, 5.825], [4.148, 9.386, 12.213], [5.954, 2.038, 15.542], [5.418, 6.575, 15.914], [9.186, 6.392, 13.736], [2.134, 9.905, 14.258], [9.912, 2.078, 5.938], [6.963, 6.157, 5.882], [7.183, 3.013, 9.872], [1.052, 4.72, 9.185], [3.625, 4.202, 5.983], [1.872, 6.428, 7.382], [2.792, 10.179, 12.739], [7.855, 8.549, 9.169], [4.078, 9.327, 10.565], [6.112, 4.249, 9.582], [0.991, 3.9, 11.62], [3.558, 1.579, 7.752], [3.666, 2.724, 5.294], [5.47, 10.098, 12.834], [5.098, 9.738, 9.35], [6.356, 7.403, 14.861], [4.324, 0.111, 5.678], [2.386, 6.914, 5.899], [5.187, 4.408, 6.35], [7.48, 7.823, 7.785], [10.262, 7.924, 10.881], [4.714, 9.126, 6.223], [2.556, 3.998, 7.206], [8.796, 7.669, 10.164], [0.273, 4.896, 10.631], [7.26, 2.25, 14.514], [0.822, 0.302, 14.376], [6.7, 4.818, 6.728], [1.29, 4.928, 7.618], [4.119, 7.912, 12.876], [8.742, 9.882, 8.895], [6.341, 5.772, 23.719], [1.091, 8.526, 21.958], [2.753, 3.381, 18.534], [1.083, 5.799, 21.767], [0.61, 7.234, 17.865], [8.435, 4.724, 18.068], [4.336, 4.628, 18.112], [4.595, 8.528, 21.946], [4.594, 0.553, 21.761], [6.342, 0.522, 23.714], [9.801, 7.161, 20.044], [2.839, 5.774, 23.713], [9.844, 9.646, 22.256], [8.089, 1.809, 23.351], [2.911, 7.053, 19.394], [8.09, 7.058, 23.348], [1.1, 0.658, 19.595], [2.842, 1.957, 19.931], [4.174, 1.952, 17.728], [4.591, 1.811, 23.345], [4.59, 3.277, 21.956], [4.499, 0.731, 19.664], [6.397, 4.691, 20.036], [9.841, 8.211, 23.783], [8.122, 7.425, 18.0], [8.082, 0.839, 19.626], [6.339, 8.214, 23.77], [4.592, 5.963, 19.613], [4.591, 7.063, 23.34], [8.182, 9.932, 18.108], [6.339, 2.964, 23.78], [6.281, 9.77, 16.153], [1.087, 3.274, 21.955], [9.838, 5.769, 23.719], [8.097, 8.523, 21.958], [9.785, 8.564, 18.59], [9.836, 4.393, 22.248], [9.838, 2.962, 23.776], [6.265, 7.21, 19.725], [6.227, 5.18, 15.946], [9.943, 3.33, 18.632], [2.838, 4.394, 22.248], [9.876, 9.887, 20.149], [2.844, 8.213, 23.77], [6.445, 8.713, 18.318], [9.844, 0.521, 23.727], [6.834, 9.288, 14.244], [4.664, 9.929, 18.072], [2.838, 2.963, 23.775], [2.844, 9.646, 22.244], [8.097, 0.548, 21.77], [4.592, 5.798, 21.763], [9.844, 4.65, 20.164], [1.089, 1.81, 23.347], [2.845, 0.522, 23.712], [3.255, 10.326, 15.388], [2.807, 4.633, 20.162], [6.374, 9.857, 20.067], [4.785, 0.597, 16.365], [6.341, 4.395, 22.25], [8.087, 3.27, 21.956], [1.088, 7.06, 23.347], [9.883, 1.905, 20.047], [8.521, 2.01, 17.929], [8.088, 5.798, 21.766], [1.1, 6.1, 19.585], [1.064, 2.124, 18.028], [2.771, 9.961, 20.057], [1.086, 0.551, 21.766], [0.61, 10.003, 17.865], [6.348, 9.646, 22.245], [8.044, 5.998, 19.66], [6.284, 1.8, 19.464], [6.411, 3.457, 17.671], [10.237, 8.51, 12.384], [0.495, 6.498, 10.886], [2.685, 8.367, 17.372], [5.222, 7.271, 17.384], [1.083, 1.467, 11.659], [9.554, 0.638, 16.022], [8.926, 8.842, 14.849], [7.042, 5.494, 12.892], [1.098, 4.607, 18.18], [3.886, 6.724, 15.319], [3.283, 4.646, 11.239], [2.025, 8.264, 14.423], [8.779, 6.061, 16.075], [8.518, 2.777, 15.378], [7.08, 1.107, 11.572]]}, "structure_after_r2SCAN": {"cell_angstrom": [10.5, 10.5, 29.0], "elements": "O O Si O O O O Si O O O Si O O O Si O Si Si O O O O O O O Si O Si Si O O O Si O O Si O Si O Si O O O O Si O O Si O Si O O O O Si O O Si O O Si Si O O Si Si O Si Si O O O O Hf O O O O O O O O O Hf Hf O Hf Hf O O Hf O Hf O O O Hf O Hf Hf O O O O O O Hf Hf O O O Hf Hf O O Hf O Hf O O Hf O O O Hf O O O O Hf Hf O Hf O O O Hf O O O O Hf Hf O Pr O O Sr O Sr Pr O Sr O O Sr O Sr O Sr", "tags": "10001001100001100100101100100110101011111001100111110011100001001111001122121112221222121112211211212121222122111212121122221221111222112111212111111111111111111", "positions_angstrom": [[6.506, 9.128, 9.861], [10.329, 9.98, 5.442], [3.38, 1.358, 6.145], [6.757, 5.049, 8.339], [0.524, 9.134, 10.01], [6.169, 8.656, 5.642], [4.841, 9.188, 7.824], [2.804, 7.058, 13.804], [7.637, 0.588, 13.833], [3.032, 5.545, 5.217], [8.821, 7.913, 5.518], [7.364, 7.682, 6.185], [7.902, 3.769, 6.37], [7.682, 8.122, 12.574], [3.089, 2.163, 10.426], [0.332, 0.782, 6.26], [10.494, 8.426, 7.55], [4.077, 2.086, 9.194], [10.331, 9.633, 8.64], [9.469, 2.91, 8.366], [9.197, 4.525, 10.418], [4.723, 3.605, 8.966], [5.74, 5.076, 10.893], [5.225, 0.86, 9.476], [10.488, 4.592, 6.662], [1.016, 7.548, 5.251], [8.822, 3.026, 9.853], [3.54, 8.05, 5.879], [9.413, 3.357, 6.806], [9.086, 7.876, 13.389], [6.744, 2.904, 12.906], [0.295, 0.471, 7.864], [9.279, 1.797, 10.749], [10.304, 8.426, 5.92], [2.283, 5.709, 13.23], [1.853, 0.997, 5.825], [3.986, 9.256, 12.068], [5.967, 1.966, 15.314], [5.182, 6.487, 15.626], [9.226, 6.322, 13.709], [1.983, 9.915, 14.057], [9.912, 2.078, 5.938], [6.963, 6.157, 5.882], [7.172, 3.011, 9.831], [1.046, 4.696, 9.168], [3.625, 4.202, 5.983], [1.872, 6.428, 7.382], [2.668, 10.12, 12.549], [7.851, 8.552, 9.163], [3.991, 9.238, 10.426], [6.104, 4.257, 9.592], [0.982, 3.883, 11.592], [3.558, 1.579, 7.752], [3.666, 2.724, 5.294], [5.34, 9.898, 12.684], [5.079, 9.729, 9.33], [6.032, 7.359, 14.542], [4.324, 0.111, 5.678], [2.386, 6.914, 5.899], [5.187, 4.408, 6.35], [7.48, 7.823, 7.785], [10.266, 7.902, 10.838], [4.714, 9.126, 6.223], [2.556, 3.998, 7.206], [8.814, 7.653, 10.102], [0.274, 4.885, 10.61], [7.223, 2.158, 14.233], [0.715, 0.371, 14.12], [6.7, 4.818, 6.728], [1.29, 4.928, 7.618], [3.771, 7.759, 12.64], [8.738, 9.888, 8.89], [6.233, 5.743, 23.314], [0.983, 8.497, 21.554], [2.629, 3.363, 18.12], [0.975, 5.769, 21.363], [0.558, 7.229, 17.484], [8.366, 4.71, 17.632], [4.216, 4.592, 17.749], [4.487, 8.498, 21.542], [4.485, 0.523, 21.357], [6.233, 0.492, 23.31], [9.73, 7.128, 19.653], [2.73, 5.744, 23.308], [9.736, 9.616, 21.852], [7.981, 1.78, 22.947], [2.815, 7.017, 19.062], [7.982, 7.028, 22.944], [0.983, 0.639, 19.213], [2.717, 1.945, 19.527], [4.045, 1.933, 17.338], [4.483, 1.781, 22.941], [4.482, 3.247, 21.552], [4.381, 0.743, 19.286], [6.305, 4.673, 19.586], [9.733, 8.181, 23.379], [8.071, 7.38, 17.615], [7.941, 0.812, 19.247], [6.231, 8.184, 23.366], [4.535, 5.963, 19.206], [4.483, 7.033, 22.936], [8.111, 9.913, 17.719], [6.231, 2.934, 23.376], [6.193, 9.682, 15.893], [0.979, 3.244, 21.551], [9.73, 5.739, 23.314], [7.989, 8.493, 21.554], [9.685, 8.539, 18.219], [9.728, 4.363, 21.844], [9.729, 2.932, 23.372], [6.21, 7.203, 19.393], [5.806, 5.024, 15.45], [9.81, 3.269, 18.264], [2.729, 4.365, 21.844], [9.774, 9.856, 19.758], [2.736, 8.183, 23.365], [6.392, 8.67, 17.942], [9.736, 0.491, 23.323], [6.758, 9.16, 14.035], [4.588, 9.907, 17.74], [2.73, 2.933, 23.371], [2.736, 9.616, 21.84], [7.988, 0.518, 21.366], [4.484, 5.768, 21.359], [9.75, 4.62, 19.759], [0.981, 1.78, 22.943], [2.737, 0.492, 23.308], [3.141, 10.318, 15.14], [2.624, 4.59, 19.742], [6.316, 9.839, 19.668], [4.712, 0.563, 16.059], [6.233, 4.365, 21.846], [7.979, 3.24, 21.552], [0.98, 7.03, 22.943], [9.759, 1.871, 19.678], [8.375, 1.993, 17.566], [7.98, 5.768, 21.362], [1.021, 6.053, 19.22], [0.925, 2.1, 17.64], [2.647, 9.934, 19.628], [0.978, 0.522, 21.362], [0.496, 9.99, 17.477], [6.239, 9.616, 21.841], [7.96, 5.975, 19.25], [6.151, 1.791, 19.061], [6.319, 3.492, 17.279], [10.204, 8.478, 12.336], [0.512, 6.488, 10.838], [2.609, 8.45, 17.151], [5.15, 7.135, 17.135], [1.006, 1.484, 11.65], [9.439, 0.584, 15.757], [8.861, 8.816, 14.722], [6.991, 5.387, 13.035], [0.939, 4.613, 17.697], [3.609, 6.798, 15.209], [3.298, 4.597, 11.398], [1.773, 8.294, 14.285], [9.781, 5.827, 15.952], [8.521, 2.732, 14.996], [7.054, 0.986, 11.387]]}, "notes_on_the_results": {"known_limit": "Where our DFT code holds a lanthanide's 4f shell in the core, it uses pslibrary's PAW files with an added f projector. That projector was set by agreement with VASP, so a repeat in VASP isn't wholly independent. "}, "run_times": ["melt and quench of 2 cells with the learned potential PET-MAD, 64 runs (161 atoms): 2,069 to 5,123 s each on 4 vCPUs (AMD EPYC, Intel Xeon).", "r²SCAN relaxation in our DFT code, 127 runs (161 atoms): 134 to 1,292 s each on 16 vCPUs (AMD EPYC, Intel Xeon).", "HSE06 single point in our DFT code, 4 runs (161 atoms): 418 to 782 s each on 16 vCPUs (AMD EPYC, Intel Xeon)."]}